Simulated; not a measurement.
{"formula": "Zr2Ti5Ni2Al", "space_group": "P4/mbm", "property": "relaxed structure and formation energy", "method": {"name": "r²SCAN", "program": "dft", "known_error": "On alloys and other crystals with few anions or none in our tests, it missed measured formation enthalpies by 0.05 eV per atom and volumes by 1.5% on average. Its competing phases and elements may have used any of our builds. Put on one zero, their energies agreed within 0.13 meV per atom in nine of ten, but about one magnetic run in fifty ended in another state."}, "notes": ["A learned potential took the relaxation's first steps, and DFT finished it. No distortion of lower symmetry was looked for, except any that an order of spins or orbitals brings, so the crystal may be unstable against one.", "The hull is built from a list of measured and predicted phases of these elements, in the same method. Most of those were relaxed by a learned potential and then loosely by DFT, which in a few left the potential's cell as it was.", "In our tests the cohesive energies of 22 transition metals missed by 0.4 eV per atom on average, and a compound carries its elements' errors in proportion.", "The states at the Fermi level are averaged over about 0.1 eV.", "A label such as Ti1 counts that element's sites, in the structure's order.", "Our list of phases has no other structure of this formula, so none was compared."], "structure": {"cell": {"a": 10.383, "c": 3.179}, "sites": [["Zr", "4g", 0.1762, 0.6762, 0], ["Ti", "2c", 0, 0.5, 0.5], ["Ti", "8j", 0.0628, 0.2092, 0.5], ["Ni", "4g", 0.3747, 0.8747, 0], ["Al", "2a", 0, 0, 0]], "relaxed_in": "r²SCAN", "before_relaxation": {"source": "a calculated one from the Alexandria database", "space_group": "P4/mbm", "cell": {"a": 10.407, "c": 3.199}, "sites": [["Zr", "4g", 0.1759, 0.6759, 0], ["Ti", "2c", 0, 0.5, 0.5], ["Ti", "8j", 0.0626, 0.2083, 0.5], ["Ni", "4g", 0.3745, 0.8745, 0], ["Al", "2a", 0, 0, 0]]}}, "values": {"formation_energy_eV_per_atom": -0.234, "energy_above_hull_meV_per_atom": 72, "cohesive_energy_eV_per_atom": 5.0, "band_gap_eV": 0.0, "states_at_fermi_level_per_eV_per_atom": 0.88, "unenhanced_sommerfeld_coefficient_mJ_per_K2_per_mol_of_atoms": 2.08, "density_g_per_cm3": 5.49, "volume_Å3_per_atom": 17.13, "magnetic_order": "none", "dimensions_of_bonding": 3, "is_polar": false, "nearest_neighbours_Å": {"Ti–Ni": 2.43, "Ti–Al": 2.77, "Zr–Ni": 2.91}, "neighbours": {"Zr": "3 Ni (1 at 2.91 and 2 at 3.18 Å), 10 Ti (2 at 3.04, 4 at 3.16 and 4 at 3.18 Å) and 2 Zr at 3.18 Å", "Ti1": "4 Ni at 2.43 Å, 4 Zr at 3.04 Å and 6 Ti (4 at 3.09 and 2 at 3.18 Å)", "Ti2": "2 Ni at 2.43 Å (82° apart), 2 Al at 2.77 Å, 5 Ti (1 at 3.09, 2 at 3.18 and 2 at 3.21 Å) and 4 Zr (2 at 3.16 and 2 at 3.18 Å)", "Ni": "6 Ti at 2.43 Å, 3 Zr (1 at 2.91 and 2 at 3.18 Å) and 2 Ni at 3.18 Å", "Al": "8 Ti at 2.77 Å and 2 Al at 3.18 Å"}, "shortest_distances_of_other_pairs_Å": {"Zr–Al": 3.83}, "lowest_mixture_of_other_formulas": [{"formula": "ZrTiNi", "space_group": "Pnma", "share_of_atoms": 0.6, "formation_energy_eV_per_atom": -0.313, "structure_is_by_analogy": true}, {"formula": "Ti3Al", "space_group": "P6_3/mmc", "share_of_atoms": 0.4, "formation_energy_eV_per_atom": -0.296, "structure_is_from": "the Materials Project"}], "energy_above_that_mixture_meV_per_atom": 72}, "notes_on_the_results": {"notes": ["The formation energy is relative to ω-Zr (lower in r²SCAN than its usual form), ω-Ti (lower in r²SCAN than its usual form), ferromagnetic fcc Ni and fcc Al.", "No lower state came from starting with parallel or opposed spins."]}, "run_times": {"relaxation_and_ground_state": ["The learned potential PET-OMat, first guess at the structure, which DFT may not use (20 atoms): 7 s on 4 vCPUs (Intel Xeon).", "r²SCAN single point, 2 runs (20 atoms): 29 s (108 k-points, light settings) and 64 s (32 k-points, spin-polarised) on 4 vCPUs (Intel Xeon).", "r²SCAN single point, 19 runs: from 14 s (20 atoms, 108 k-points, spin-polarised, light settings) to 59 s (40 atoms, 54 k-points, spin-polarised, light settings) on 16 vCPUs, summing to 8.8 min.", "r²SCAN relaxation (20 atoms, 108 k-points, 5 steps): 18 s on 16 vCPUs (Intel Xeon).", "r²SCAN single point with band energies (20 atoms, 126 k-points, bands at 96 k-points): 33 s on 16 vCPUs (Intel Xeon).", "Together these used 2.7 vCPU-hours."]}}